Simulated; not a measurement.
{"formula": "Ce3Th3O11", "space_group": "Pm", "property": "Bader charges", "method": {"name": "r²SCAN+U (U = 1 eV on Ce), with Bader's analysis of the density", "program": "our DFT code", "known_error": "In our tests on over 100 crystals, our DFT code's and VASP's mean charges of an element differed by 0.01 e in the median, and by about 0.3 e at most, in perchlorates, where our DFT code's match a calculation with all the electrons."}, "notes": ["Sites are numbered by element in the order of the structure's list, and are given only where an element's atoms differ by 0.05 e or more.", "A Bader charge is not an oxidation state: in a salt it's usually smaller, and in an alloy it also counts how the atoms share the space.", "Our own script averages the atoms' charges, and gives any maximum of the density on a bond between two like atoms of a non-metal or metalloid to those atoms.", "Electrons between the atoms, as in an electride, count as an atom's unless the density has a maximum there.", "The values leave out spin–orbit coupling.", "The remaining notes are on the crystal's structure and ground state.", "r²SCAN+U can choose the wrong magnetic order, or give one to a crystal that really has none."], "caution": "The crystal's structure or ground state is in some doubt; see the notes after the results.", "structure": {"cell": {"a": 6.854, "b": 3.927, "c": 9.67, "beta": 89.99}, "sites": [["Ce", "1a", 0, 0, 0], ["Ce", "1a", 0.3459, 0, 0.6541], ["Ce", "1b", 0.5314, 0.5, 0.0076], ["Th", "1a", 0.6835, 0, 0.3369], ["Th", "1b", 0.1838, 0.5, 0.3281], ["Th", "1b", 0.8557, 0.5, 0.6712], ["O", "1a", 0.0124, 0, 0.2458], ["O", "1a", 0.0332, 0, 0.7575], ["O", "1a", 0.3502, 0, 0.4116], ["O", "1a", 0.6633, 0, 0.0774], ["O", "1a", 0.6892, 0, 0.5892], ["O", "1b", 0.176, 0.5, 0.5738], ["O", "1b", 0.2047, 0.5, 0.0643], ["O", "1b", 0.4907, 0.5, 0.771], ["O", "1b", 0.52, 0.5, 0.2539], ["O", "1b", 0.8448, 0.5, 0.9166], ["O", "1b", 0.8489, 0.5, 0.4172]], "relaxed_in": "r²SCAN+U (U = 1 eV on Ce)", "starting_structure": "a calculated one from the Materials Project"}, "values": {"mean_charges_e": {"Ce": 2.22, "Th": 2.77, "O": -1.36}, "charges_of_unlike_sites_e": {"O1": -1.38, "O2": -1.37, "O3": -1.36, "O4": -1.32, "O5": -1.38, "O6": -1.35, "O7": -1.37, "O8": -1.37, "O9": -1.36, "O10": -1.32, "O11": -1.38}, "mean_basin_volumes_Å3": {"Ce": 17.8, "Th": 17.3, "O": 14.1}}, "ground_state": {"method": "r²SCAN+U", "program": "our DFT code", "energy_above_hull_meV_per_atom": 27, "magnetic_order": "ferromagnetic", "kind_of_order_is_decided_in_this_method": false}, "notes_on_the_results": {"notes": ["The remaining notes are on the crystal's structure and ground state.", "One compound that might be among its lowest competing phases, Ce₁₆O₂₇ (from the Materials Project, space group P1, with 86 atoms in its primitive cell), went uncalculated, so the energy above the hull may be too low.", "The magnetic order is undecided, since the lowest states are too close to rank with confidence.", "The crystal comes out as a metal with its U, which suits insulators: a U favours moments, and an order of charges or orbitals that would open a gap can be missed."]}, "run_times": {"this_property": ["Our DFT code, r²SCAN+U single point with Bader charges (17 atoms, 360 k-points, spin-polarised): 2.5 min on 16 vCPUs (AMD EPYC)."]}}